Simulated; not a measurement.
{"material": "amorphous Zr₀.₈Al₀.₂O₁.₁₆N₀.₅ on GaN", "family": "amorphous insulators on GaN and silicon carbide", "design": {"channel": "GaN", "host": "Zr", "guest": "Al", "share": 0.2, "nitrogen": 0.3}, "what": "one periodic stack of amorphous Zr₀.₈Al₀.₂O₁.₁₆N₀.₅ and GaN(0001), with two interfaces", "formula": "Al8Ga120Zr32H18N142O52", "method": "Quenched from the melt with the learned potential PET-MAD, and partly relaxed in r²SCAN with the channel's inner planes held. The barriers use this stack's line-up, HSE06 edges for the channel, and dielectric-dependent PBE0 edges for the vibrating glass. The channel is two mirrored halves, whose backs are capped with hydrogen and face each other across a gap.", "check_against_measurements": {"summary": "Barriers for holes were compared with 18 photoemission values from three groups, mostly of simple oxides on GaN. A change of insulator within one group's values was 0.63 eV off, against 1.03 eV for predicting no change, but among the metal oxides alone it was hardly better than predicting no change. Barriers for electrons failed the same check (1.6 eV off, no better than no change), and oxynitrides, the interface's own dipole and the other properties are unchecked.", "properties": {"barrier for holes": {"bar": "missed, with an error in a change of 0.63 eV, where 0.5 was allowed and predicting no change gives 1.03", "least_change_taken_as_resolved": "0.65 eV"}}, "failed": {"barrier for electrons": "an error in a change of 1.63 eV, against a bar of 0.50 and 1.60 for predicting no change"}}, "known_limit": "Against 12 measured cases on GaN and SiC, ten of this method's conduction edges were within about 0.8 eV, as often high as low. MgO's was about 3 eV too low, and that of an oxide of Al and Ti 1.5 eV too high. So a change in the barrier for electrons between insulators was no better than predicting none.", "caveats": ["By our own rule, a cell is partly crystallised if its cations' strongest Bragg peak is over half a perfect crystal's. Glassy ones have 0.15 to 0.4 of it, and some lie between.", "The hybrid's gaps of these glasses can miss those of real films by about 2 eV either way. Silica's is 9.9 eV against a measured 8.9 (Afanas'ev and Stesmans, 2000), and MgO's barriers on GaN are 2.3 eV for holes and 0.1 for electrons, against a measured 1.2 and 2.8 (Supardan and colleagues, 2019)."], "against_photoemission": "This very pair wasn't compared. In the check's ZrO₂ on GaN, the insulator's conduction edge over the channel's valence edge is 0.32 eV below one group's measured value, and the barrier for holes is 0.75 eV above one group's measured value. Nitrogen moves the valence edge, and this design may miss by another amount.", "quench_ps": 13.8, "partly_crystallised": false, "strongest_bragg_peak_of_the_cations": 0.226, "barriers_ev": {"electrons": 0.853, "holes": 0.018}, "r2scan_gap_at_one_k_point_ev": 1.923, "largest_force_left_ev_angstrom": 0.079, "structure_from_learned_potential": {"lattice_angstrom": [[9.567, 5.524, 0.0], [-9.567, 5.524, 0.0], [0.0, 0.0, 44.656]], "sites_fractional": [["Ga", 0.9913, 0.4955, 0.6269], ["Ga", 0.1636, 0.8341, 0.6266], ["Ga", 0.9965, 0.9994, 0.6306], ["Ga", 0.1641, 0.335, 0.6285], ["Ga", 0.3278, 0.666, 0.6248], ["Ga", 0.3292, 0.1647, 0.6287], ["Ga", 0.4953, 0.502, 0.6273], ["Ga", 0.6643, 0.8329, 0.6254], ["Ga", 0.4974, 0.9957, 0.6298], ["Ga", 0.663, 0.3308, 0.6275], ["Ga", 0.8305, 0.6642, 0.63], ["Ga", 0.8306, 0.1639, 0.6307], ["N", 0.1596, 0.665, 0.6129], ["N", 0.3327, 0.0003, 0.6143], ["N", 0.1632, 0.1662, 0.615], ["N", 0.3287, 0.499, 0.6129], ["N", 0.4962, 0.8312, 0.6126], ["N", 0.4957, 0.3326, 0.6148], ["N", 0.6651, 0.664, 0.6138], ["N", 0.8328, 0.0007, 0.614], ["N", 0.6644, 0.1645, 0.6144], ["N", 0.8266, 0.4986, 0.6138], ["N", 0.9953, 0.8326, 0.6146], ["N", 0.9961, 0.3311, 0.6143], ["Ga", 0.1654, 0.6665, 0.5694], ["Ga", 0.3341, 0.0004, 0.5703], ["Ga", 0.166, 0.1663, 0.5707], ["Ga", 0.3325, 0.4993, 0.5695], ["Ga", 0.4998, 0.8338, 0.5694], ["Ga", 0.4994, 0.3329, 0.5704], ["Ga", 0.667, 0.666, 0.57], ["Ga", 0.8343, 0.0012, 0.5704], ["Ga", 0.6669, 0.1661, 0.5707], ["Ga", 0.8323, 0.5002, 0.57], ["Ga", 0.9988, 0.8334, 0.5706], ["Ga", 0.9992, 0.3325, 0.5704], ["N", 0.0, 0.5, 0.5558], ["N", 0.1667, 0.8333, 0.5558], ["N", 0.0, 0.0, 0.5558], ["N", 0.1667, 0.3333, 0.5558], ["N", 0.3333, 0.6667, 0.5558], ["N", 0.3333, 0.1667, 0.5558], ["N", 0.5, 0.5, 0.5558], ["N", 0.6667, 0.8333, 0.5558], ["N", 0.5, 0.0, 0.5558], ["N", 0.6667, 0.3333, 0.5558], ["N", 0.8333, 0.6667, 0.5558], ["N", 0.8333, 0.1667, 0.5558], ["Ga", 0.0, 0.5, 0.512], ["Ga", 0.1667, 0.8333, 0.512], ["Ga", 0.0, 0.0, 0.512], ["Ga", 0.1667, 0.3333, 0.512], ["Ga", 0.3333, 0.6667, 0.512], ["Ga", 0.3333, 0.1667, 0.512], ["Ga", 0.5, 0.5, 0.512], ["Ga", 0.6667, 0.8333, 0.512], ["Ga", 0.5, 0.0, 0.512], ["Ga", 0.6667, 0.3333, 0.512], ["Ga", 0.8333, 0.6667, 0.512], ["Ga", 0.8333, 0.1667, 0.512], ["N", 0.1667, 0.6667, 0.4977], ["N", 0.3333, 1.0, 0.4977], ["N", 0.1667, 0.1667, 0.4977], ["N", 0.3333, 0.5, 0.4977], ["N", 0.5, 0.8333, 0.4977], ["N", 0.5, 0.3333, 0.4977], ["N", 0.6667, 0.6667, 0.4977], ["N", 0.8333, 1.0, 0.4977], ["N", 0.6667, 0.1667, 0.4977], ["N", 0.8333, 0.5, 0.4977], ["N", 0.0, 0.8333, 0.4977], ["N", 1.0, 0.3333, 0.4977], ["Ga", 0.1667, 0.6667, 0.4538], ["Ga", 0.3333, 1.0, 0.4538], ["Ga", 0.1667, 0.1667, 0.4538], ["Ga", 0.3333, 0.5, 0.4538], ["Ga", 0.5, 0.8333, 0.4538], ["Ga", 0.5, 0.3333, 0.4538], ["Ga", 0.6667, 0.6667, 0.4538], ["Ga", 0.8333, 1.0, 0.4538], ["Ga", 0.6667, 0.1667, 0.4538], ["Ga", 0.8333, 0.5, 0.4538], ["Ga", 0.0, 0.8333, 0.4538], ["Ga", 1.0, 0.3333, 0.4538], ["N", 0.0, 0.5, 0.4395], ["N", 0.1667, 0.8333, 0.4395], ["N", 0.0, 0.0, 0.4395], ["N", 0.1667, 0.3333, 0.4395], ["N", 0.3333, 0.6667, 0.4395], ["N", 0.3333, 0.1667, 0.4395], ["N", 0.5, 0.5, 0.4395], ["N", 0.6667, 0.8333, 0.4395], ["N", 0.5, 0.0, 0.4395], ["N", 0.6667, 0.3333, 0.4395], ["N", 0.8333, 0.6667, 0.4395], ["N", 0.8333, 0.1667, 0.4395], ["Ga", 0.0, 0.5, 0.3957], ["Ga", 0.1667, 0.8333, 0.3957], ["Ga", 0.0, 0.0, 0.3957], ["Ga", 0.1667, 0.3333, 0.3957], ["Ga", 0.3333, 0.6667, 0.3957], ["Ga", 0.3333, 0.1667, 0.3957], ["Ga", 0.5, 0.5, 0.3957], ["Ga", 0.6667, 0.8333, 0.3957], ["Ga", 0.5, 0.0, 0.3957], ["Ga", 0.6667, 0.3333, 0.3957], ["Ga", 0.8333, 0.6667, 0.3957], ["Ga", 0.8333, 0.1667, 0.3957], ["N", 0.1667, 0.6667, 0.3813], ["N", 0.3333, 1.0, 0.3813], ["N", 0.1667, 0.1667, 0.3813], ["N", 0.3333, 0.5, 0.3813], ["N", 0.5, 0.8333, 0.3813], ["N", 0.5, 0.3333, 0.3813], ["N", 0.6667, 0.6667, 0.3813], ["N", 0.8333, 1.0, 0.3813], ["N", 0.6667, 0.1667, 0.3813], ["N", 0.8333, 0.5, 0.3813], ["N", 0.0, 0.8333, 0.3813], ["N", 1.0, 0.3333, 0.3813], ["H", 0.3333, 1.0, 0.3585], ["H", 0.1667, 0.1667, 0.3585], ["H", 0.3333, 0.5, 0.3585], ["H", 0.5, 0.8333, 0.3585], ["H", 0.6667, 0.6667, 0.3585], ["H", 0.6667, 0.1667, 0.3585], ["H", 0.8333, 0.5, 0.3585], ["H", 0.0, 0.8333, 0.3585], ["H", 1.0, 0.3333, 0.3585], ["Ga", 0.0006, 0.5029, 0.0017], ["Ga", 0.168, 0.8281, 0.998], ["Ga", 0.0051, 0.0042, 0.0035], ["Ga", 0.1672, 0.3378, 0.9993], ["Ga", 0.3425, 0.6729, 0.9987], ["Ga", 0.334, 0.1666, 0.0017], ["Ga", 0.4999, 0.4994, 0.002], ["Ga", 0.6725, 0.8386, 0.9992], ["Ga", 0.5025, 0.0025, 0.0008], ["Ga", 0.6695, 0.3386, 0.9998], ["Ga", 0.8346, 0.6699, 0.9992], ["Ga", 0.8378, 0.1695, 0.9977], ["N", 0.1723, 0.667, 0.0141], ["N", 0.3331, 0.9975, 0.0143], ["N", 0.1715, 0.1741, 0.0149], ["N", 0.3342, 0.503, 0.0142], ["N", 0.5066, 0.8385, 0.0143], ["N", 0.5013, 0.3329, 0.015], ["N", 0.6673, 0.6703, 0.0139], ["N", 0.8365, 0.0043, 0.0143], ["N", 0.6717, 0.1713, 0.0128], ["N", 0.8331, 0.5036, 0.0146], ["N", 0.0032, 0.8334, 0.014], ["N", 1.0, 0.3337, 0.0142], ["Ga", 0.1681, 0.6672, 0.0579], ["Ga", 0.3329, 0.9988, 0.0581], ["Ga", 0.1679, 0.1687, 0.0587], ["Ga", 0.3329, 0.5005, 0.058], ["Ga", 0.5008, 0.8336, 0.058], ["Ga", 0.5005, 0.3332, 0.0586], ["Ga", 0.6673, 0.6678, 0.0579], ["Ga", 0.8329, 0.0008, 0.0582], ["Ga", 0.6681, 0.1676, 0.0575], ["Ga", 0.833, 0.5005, 0.0582], ["Ga", 0.0006, 0.8324, 0.058], ["Ga", 0.9998, 0.3327, 0.0579], ["N", 0.0, 0.5, 0.0725], ["N", 0.1667, 0.8333, 0.0725], ["N", 0.0, 0.0, 0.0725], ["N", 0.1667, 0.3333, 0.0725], ["N", 0.3333, 0.6667, 0.0725], ["N", 0.3333, 0.1667, 0.0725], ["N", 0.5, 0.5, 0.0725], ["N", 0.6667, 0.8333, 0.0725], ["N", 0.5, 0.0, 0.0725], ["N", 0.6667, 0.3333, 0.0725], ["N", 0.8333, 0.6667, 0.0725], ["N", 0.8333, 0.1667, 0.0725], ["Ga", 0.0, 0.5, 0.1163], ["Ga", 0.1667, 0.8333, 0.1163], ["Ga", 0.0, 0.0, 0.1163], ["Ga", 0.1667, 0.3333, 0.1163], ["Ga", 0.3333, 0.6667, 0.1163], ["Ga", 0.3333, 0.1667, 0.1163], ["Ga", 0.5, 0.5, 0.1163], ["Ga", 0.6667, 0.8333, 0.1163], ["Ga", 0.5, 0.0, 0.1163], ["Ga", 0.6667, 0.3333, 0.1163], ["Ga", 0.8333, 0.6667, 0.1163], ["Ga", 0.8333, 0.1667, 0.1163], ["N", 0.1667, 0.6667, 0.1307], ["N", 0.3333, 1.0, 0.1307], ["N", 0.1667, 0.1667, 0.1307], ["N", 0.3333, 0.5, 0.1307], ["N", 0.5, 0.8333, 0.1307], ["N", 0.5, 0.3333, 0.1307], ["N", 0.6667, 0.6667, 0.1307], ["N", 0.8333, 1.0, 0.1307], ["N", 0.6667, 0.1667, 0.1307], ["N", 0.8333, 0.5, 0.1307], ["N", 0.0, 0.8333, 0.1307], ["N", 1.0, 0.3333, 0.1307], ["Ga", 0.1667, 0.6667, 0.1745], ["Ga", 0.3333, 1.0, 0.1745], ["Ga", 0.1667, 0.1667, 0.1745], ["Ga", 0.3333, 0.5, 0.1745], ["Ga", 0.5, 0.8333, 0.1745], ["Ga", 0.5, 0.3333, 0.1745], ["Ga", 0.6667, 0.6667, 0.1745], ["Ga", 0.8333, 1.0, 0.1745], ["Ga", 0.6667, 0.1667, 0.1745], ["Ga", 0.8333, 0.5, 0.1745], ["Ga", 0.0, 0.8333, 0.1745], ["Ga", 1.0, 0.3333, 0.1745], ["N", 0.0, 0.5, 0.1888], ["N", 0.1667, 0.8333, 0.1888], ["N", 0.0, 0.0, 0.1888], ["N", 0.1667, 0.3333, 0.1888], ["N", 0.3333, 0.6667, 0.1888], ["N", 0.3333, 0.1667, 0.1888], ["N", 0.5, 0.5, 0.1888], ["N", 0.6667, 0.8333, 0.1888], ["N", 0.5, 0.0, 0.1888], ["N", 0.6667, 0.3333, 0.1888], ["N", 0.8333, 0.6667, 0.1888], ["N", 0.8333, 0.1667, 0.1888], ["Ga", 0.0, 0.5, 0.2326], ["Ga", 0.1667, 0.8333, 0.2326], ["Ga", 0.0, 0.0, 0.2326], ["Ga", 0.1667, 0.3333, 0.2326], ["Ga", 0.3333, 0.6667, 0.2326], ["Ga", 0.3333, 0.1667, 0.2326], ["Ga", 0.5, 0.5, 0.2326], ["Ga", 0.6667, 0.8333, 0.2326], ["Ga", 0.5, 0.0, 0.2326], ["Ga", 0.6667, 0.3333, 0.2326], ["Ga", 0.8333, 0.6667, 0.2326], ["Ga", 0.8333, 0.1667, 0.2326], ["N", 0.1667, 0.6667, 0.247], ["N", 0.3333, 1.0, 0.247], ["N", 0.1667, 0.1667, 0.247], ["N", 0.3333, 0.5, 0.247], ["N", 0.5, 0.8333, 0.247], ["N", 0.5, 0.3333, 0.247], ["N", 0.6667, 0.6667, 0.247], ["N", 0.8333, 1.0, 0.247], ["N", 0.6667, 0.1667, 0.247], ["N", 0.8333, 0.5, 0.247], ["N", 0.0, 0.8333, 0.247], ["N", 1.0, 0.3333, 0.247], ["H", 0.3333, 1.0, 0.2698], ["H", 0.1667, 0.1667, 0.2698], ["H", 0.3333, 0.5, 0.2698], ["H", 0.5, 0.8333, 0.2698], ["H", 0.6667, 0.6667, 0.2698], ["H", 0.6667, 0.1667, 0.2698], ["H", 0.8333, 0.5, 0.2698], ["H", 0.0, 0.8333, 0.2698], ["H", 1.0, 0.3333, 0.2698], ["Zr", 0.4921, 0.1725, 0.9344], ["Zr", 0.4643, 0.4259, 0.8763], ["O", 0.6559, 0.327, 0.6702], ["O", 0.2614, 0.9222, 0.7301], ["Zr", 0.537, 0.8817, 0.93], ["O", 0.4655, 0.4922, 0.6687], ["O", 0.3543, 0.3817, 0.7178], ["O", 0.5005, 0.9983, 0.8453], ["Zr", 0.998, 0.3763, 0.9322], ["Zr", 0.5132, 0.8205, 0.694], ["Zr", 0.9095, 0.0198, 0.8154], ["O", 0.3771, 0.3236, 0.8381], ["Zr", 0.0876, 0.7483, 0.7536], ["Al", 0.3887, 0.9786, 0.8787], ["Zr", 0.648, 0.8708, 0.7628], ["N", 0.8794, 0.5813, 0.7609], ["N", 0.0834, 0.3347, 0.7337], ["O", 0.3108, 0.0483, 0.9052], ["Zr", 0.8229, 0.8222, 0.6946], ["O", 0.8015, 0.0851, 0.8434], ["O", 0.5004, 0.1942, 0.7212], ["O", 0.8648, 0.1753, 0.955], ["N", 0.7375, 0.5596, 0.8826], ["O", 0.1662, 0.365, 0.9573], ["Zr", 0.8641, 0.6798, 0.8024], ["O", 0.8588, 0.369, 0.8972], ["N", 0.3567, 0.8203, 0.9019], ["N", 0.4904, 0.6789, 0.7775], ["O", 0.9921, 0.5231, 0.6677], ["N", 0.1624, 0.8119, 0.9551], ["O", 0.5695, 0.086, 0.902], ["O", 0.3227, 0.0184, 0.7899], ["Zr", 0.18, 0.9906, 0.6969], ["O", 0.7185, 0.2764, 0.8498], ["O", 0.6441, 0.3419, 0.9577], ["N", 0.8007, 0.3204, 0.7251], ["N", 0.8385, 0.1699, 0.6733], ["N", 0.0874, 0.1193, 0.7874], ["N", 0.1752, 0.5466, 0.912], ["Zr", 0.894, 0.2499, 0.7557], ["O", 0.6577, 0.7916, 0.7221], ["Zr", 0.0049, 0.1818, 0.6965], ["Al", 0.3205, 0.4854, 0.6905], ["Zr", 0.0819, 0.5053, 0.8205], ["N", 0.6266, 0.2195, 0.7798], ["N", 0.5361, 0.6061, 0.9075], ["O", 0.5226, 0.3295, 0.9063], ["Zr", 0.4639, 0.5041, 0.804], ["N", 0.8768, 0.8352, 0.84], ["O", 0.3064, 0.6576, 0.6669], ["Zr", 0.8776, 0.0074, 0.9318], ["Zr", 0.659, 0.123, 0.8147], ["N", 0.2385, 0.943, 0.848], ["O", 0.1465, 0.1055, 0.7284], ["Zr", 0.4596, 0.0548, 0.756], ["O", 0.7812, 0.0693, 0.7867], ["O", 0.5434, 0.6033, 0.847], ["O", 0.9291, 0.559, 0.8357], ["Zr", 0.664, 0.1609, 0.693], ["Zr", 0.3234, 0.8523, 0.8178], ["Al", 0.2643, 0.6595, 0.8804], ["Zr", 0.296, 0.6013, 0.7603], ["O", 0.8208, 0.8645, 0.7801], ["N", 0.2617, 0.67, 0.8413], ["O", 0.1674, 0.8256, 0.6689], ["N", 0.3749, 0.6973, 0.9558], ["O", 0.5164, 0.0161, 0.9583], ["N", 0.9986, 0.997, 0.6738], ["O", 0.8241, 0.664, 0.6725], ["Zr", 0.7636, 0.1602, 0.8815], ["O", 0.0927, 0.1199, 0.8499], ["O", 0.4832, 0.4806, 0.9604], ["N", 0.6625, 0.5393, 0.7975], ["N", 0.1996, 0.6937, 0.7826], ["O", 0.5766, 0.979, 0.7296], ["O", 0.0749, 0.3694, 0.8499], ["Zr", 0.1518, 0.9706, 0.9371], ["O", 0.7094, 0.9438, 0.9001], ["O", 0.8882, 0.0474, 0.7332], ["O", 0.9756, 0.8434, 0.7247], ["O", 0.9635, 0.1909, 0.9001], ["Al", 0.1087, 0.2648, 0.8732], ["N", 0.5114, 0.9791, 0.6713], ["Zr", 0.3437, 0.5113, 0.9338], ["O", 0.2433, 0.4424, 0.7888], ["Al", 0.2332, 0.7142, 0.9358], ["O", 0.9818, 0.4941, 0.9609], ["O", 0.2691, 0.3582, 0.8939], ["O", 0.3259, 0.1413, 0.9599], ["Al", 0.1533, 0.6637, 0.6802], ["O", 0.9444, 0.3587, 0.7921], ["Zr", 0.493, 0.3441, 0.6955], ["Zr", 0.8619, 0.5083, 0.7084], ["O", 0.6615, 0.482, 0.7201], ["O", 0.6968, 0.8762, 0.9571], ["Zr", 0.6577, 0.4088, 0.7643], ["O", 0.5092, 0.9374, 0.7881], ["N", 0.9794, 0.9176, 0.9067], ["O", 0.0231, 0.0217, 0.9621], ["O", 0.8023, 0.6572, 0.9585], ["Al", 0.9899, 0.9717, 0.7555], ["Zr", 0.0602, 0.9311, 0.8651], ["Zr", 0.221, 0.2819, 0.7552], ["O", 0.3611, 0.6305, 0.7163], ["Al", 0.8119, 0.452, 0.8662], ["O", 0.0382, 0.8577, 0.7822], ["Zr", 0.7082, 0.7218, 0.8743], ["Zr", 0.657, 0.5217, 0.9333], ["N", 0.3997, 0.3101, 0.7791], ["Zr", 0.2704, 0.1476, 0.8112], ["O", 0.6596, 0.8176, 0.6667], ["O", 0.3273, 0.1591, 0.6714], ["O", 0.1703, 0.3502, 0.6708], ["O", 0.0831, 0.6328, 0.7166]]}, "structure_after_r2scan": {"lattice_angstrom": [[9.567, 5.524, 0.0], [-9.567, 5.524, 0.0], [0.0, 0.0, 44.656]], "sites_fractional": [["Ga", 0.9922, 0.4947, 0.6267], ["Ga", 0.1647, 0.8322, 0.6266], ["Ga", 0.9982, 0.9975, 0.6307], ["Ga", 0.1648, 0.3337, 0.6287], ["Ga", 0.3296, 0.6645, 0.6248], ["Ga", 0.3302, 0.1641, 0.6292], ["Ga", 0.4963, 0.5012, 0.6276], ["Ga", 0.6665, 0.8325, 0.626], ["Ga", 0.498, 0.9948, 0.6303], ["Ga", 0.6632, 0.3304, 0.6274], ["Ga", 0.8316, 0.6636, 0.6306], ["Ga", 0.8319, 0.1628, 0.631], ["N", 0.1617, 0.664, 0.6129], ["N", 0.3333, 0.9996, 0.6144], ["N", 0.1647, 0.1658, 0.615], ["N", 0.3296, 0.4976, 0.6129], ["N", 0.498, 0.8303, 0.613], ["N", 0.496, 0.332, 0.6147], ["N", 0.6663, 0.6635, 0.6141], ["N", 0.8343, 0.9998, 0.6141], ["N", 0.6654, 0.164, 0.6146], ["N", 0.8275, 0.4981, 0.6139], ["N", 0.9965, 0.8306, 0.6146], ["N", 0.9972, 0.3303, 0.6143], ["Ga", 0.1657, 0.6665, 0.5695], ["Ga", 0.3342, 0.0005, 0.5706], ["Ga", 0.1662, 0.1663, 0.5709], ["Ga", 0.3326, 0.499, 0.5696], ["Ga", 0.5002, 0.8339, 0.5697], ["Ga", 0.4992, 0.3328, 0.5705], ["Ga", 0.6673, 0.6661, 0.5703], ["Ga", 0.8345, 0.0011, 0.5706], ["Ga", 0.667, 0.1659, 0.5709], ["Ga", 0.8323, 0.5004, 0.5702], ["Ga", 0.9988, 0.8331, 0.5707], ["Ga", 0.9993, 0.3322, 0.5706], ["N", 0.0, 0.5, 0.5558], ["N", 0.1667, 0.8333, 0.5558], ["N", 0.0, 0.0, 0.5558], ["N", 0.1667, 0.3333, 0.5558], ["N", 0.3333, 0.6667, 0.5558], ["N", 0.3333, 0.1667, 0.5558], ["N", 0.5, 0.5, 0.5558], ["N", 0.6667, 0.8333, 0.5558], ["N", 0.5, 0.0, 0.5558], ["N", 0.6667, 0.3333, 0.5558], ["N", 0.8333, 0.6667, 0.5558], ["N", 0.8333, 0.1667, 0.5558], ["Ga", 0.0, 0.5, 0.512], ["Ga", 0.1667, 0.8333, 0.512], ["Ga", 0.0, 0.0, 0.512], ["Ga", 0.1667, 0.3333, 0.512], ["Ga", 0.3333, 0.6667, 0.512], ["Ga", 0.3333, 0.1667, 0.512], ["Ga", 0.5, 0.5, 0.512], ["Ga", 0.6667, 0.8333, 0.512], ["Ga", 0.5, 0.0, 0.512], ["Ga", 0.6667, 0.3333, 0.512], ["Ga", 0.8333, 0.6667, 0.512], ["Ga", 0.8333, 0.1667, 0.512], ["N", 0.1667, 0.6667, 0.4977], ["N", 0.3333, 1.0, 0.4977], ["N", 0.1667, 0.1667, 0.4977], ["N", 0.3333, 0.5, 0.4977], ["N", 0.5, 0.8333, 0.4977], ["N", 0.5, 0.3333, 0.4977], ["N", 0.6667, 0.6667, 0.4977], ["N", 0.8333, 1.0, 0.4977], ["N", 0.6667, 0.1667, 0.4977], ["N", 0.8333, 0.5, 0.4977], ["N", 0.0, 0.8333, 0.4977], ["N", 1.0, 0.3333, 0.4977], ["Ga", 0.1667, 0.6667, 0.4538], ["Ga", 0.3333, 1.0, 0.4538], ["Ga", 0.1667, 0.1667, 0.4538], ["Ga", 0.3333, 0.5, 0.4538], ["Ga", 0.5, 0.8333, 0.4538], ["Ga", 0.5, 0.3333, 0.4538], ["Ga", 0.6667, 0.6667, 0.4538], ["Ga", 0.8333, 1.0, 0.4538], ["Ga", 0.6667, 0.1667, 0.4538], ["Ga", 0.8333, 0.5, 0.4538], ["Ga", 0.0, 0.8333, 0.4538], ["Ga", 1.0, 0.3333, 0.4538], ["N", 0.0, 0.5, 0.4395], ["N", 0.1667, 0.8333, 0.4395], ["N", 0.0, 0.0, 0.4395], ["N", 0.1667, 0.3333, 0.4395], ["N", 0.3333, 0.6667, 0.4395], ["N", 0.3333, 0.1667, 0.4395], ["N", 0.5, 0.5, 0.4395], ["N", 0.6667, 0.8333, 0.4395], ["N", 0.5, 0.0, 0.4395], ["N", 0.6667, 0.3333, 0.4395], ["N", 0.8333, 0.6667, 0.4395], ["N", 0.8333, 0.1667, 0.4395], ["Ga", 0.0, 0.5, 0.3957], ["Ga", 0.1667, 0.8333, 0.3957], ["Ga", 0.0, 0.0, 0.3957], ["Ga", 0.1667, 0.3333, 0.3957], ["Ga", 0.3333, 0.6667, 0.3957], ["Ga", 0.3333, 0.1667, 0.3957], ["Ga", 0.5, 0.5, 0.3957], ["Ga", 0.6667, 0.8333, 0.3957], ["Ga", 0.5, 0.0, 0.3957], ["Ga", 0.6667, 0.3333, 0.3957], ["Ga", 0.8333, 0.6667, 0.3957], ["Ga", 0.8333, 0.1667, 0.3957], ["N", 0.1667, 0.6667, 0.3813], ["N", 0.3333, 1.0, 0.3813], ["N", 0.1667, 0.1667, 0.3813], ["N", 0.3333, 0.5, 0.3813], ["N", 0.5, 0.8333, 0.3813], ["N", 0.5, 0.3333, 0.3813], ["N", 0.6667, 0.6667, 0.3813], ["N", 0.8333, 1.0, 0.3813], ["N", 0.6667, 0.1667, 0.3813], ["N", 0.8333, 0.5, 0.3813], ["N", 0.0, 0.8333, 0.3813], ["N", 1.0, 0.3333, 0.3813], ["H", 0.3333, 1.0, 0.3585], ["H", 0.1667, 0.1667, 0.3585], ["H", 0.3333, 0.5, 0.3585], ["H", 0.5, 0.8333, 0.3585], ["H", 0.6667, 0.6667, 0.3585], ["H", 0.6667, 0.1667, 0.3585], ["H", 0.8333, 0.5, 0.3585], ["H", 0.0, 0.8333, 0.3585], ["H", 1.0, 0.3333, 0.3585], ["Ga", 0.9999, 0.5016, 0.0016], ["Ga", 0.1679, 0.827, 0.998], ["Ga", 0.0046, 0.0037, 0.0033], ["Ga", 0.1679, 0.338, 0.9989], ["Ga", 0.3434, 0.6727, 0.9985], ["Ga", 0.3336, 0.1658, 0.0016], ["Ga", 0.5002, 0.4991, 0.0017], ["Ga", 0.6726, 0.8386, 0.999], ["Ga", 0.5028, 0.0026, 0.0008], ["Ga", 0.6692, 0.3377, 0.9996], ["Ga", 0.8341, 0.6688, 0.9991], ["Ga", 0.8391, 0.1695, 0.9977], ["N", 0.1721, 0.6658, 0.0141], ["N", 0.3333, 0.9972, 0.0145], ["N", 0.1713, 0.1737, 0.0148], ["N", 0.3348, 0.5028, 0.0143], ["N", 0.5071, 0.8388, 0.0144], ["N", 0.5012, 0.3323, 0.015], ["N", 0.6673, 0.6701, 0.0139], ["N", 0.8367, 0.004, 0.0145], ["N", 0.6726, 0.1713, 0.0129], ["N", 0.8329, 0.5029, 0.0146], ["N", 0.003, 0.833, 0.014], ["N", 0.001, 0.3336, 0.0143], ["Ga", 0.168, 0.667, 0.0577], ["Ga", 0.3329, 0.9988, 0.058], ["Ga", 0.1678, 0.1688, 0.0584], ["Ga", 0.3329, 0.5005, 0.0578], ["Ga", 0.5009, 0.8336, 0.0579], ["Ga", 0.5004, 0.3332, 0.0584], ["Ga", 0.6671, 0.6678, 0.0578], ["Ga", 0.8329, 0.0007, 0.0581], ["Ga", 0.6682, 0.1677, 0.0574], ["Ga", 0.8329, 0.5004, 0.0581], ["Ga", 0.0005, 0.8323, 0.0578], ["Ga", 1.0, 0.3327, 0.0578], ["N", 0.0, 0.5, 0.0725], ["N", 0.1667, 0.8333, 0.0725], ["N", 0.0, 0.0, 0.0725], ["N", 0.1667, 0.3333, 0.0725], ["N", 0.3333, 0.6667, 0.0725], ["N", 0.3333, 0.1667, 0.0725], ["N", 0.5, 0.5, 0.0725], ["N", 0.6667, 0.8333, 0.0725], ["N", 0.5, 0.0, 0.0725], ["N", 0.6667, 0.3333, 0.0725], ["N", 0.8333, 0.6667, 0.0725], ["N", 0.8333, 0.1667, 0.0725], ["Ga", 0.0, 0.5, 0.1163], ["Ga", 0.1667, 0.8333, 0.1163], ["Ga", 0.0, 0.0, 0.1163], ["Ga", 0.1667, 0.3333, 0.1163], ["Ga", 0.3333, 0.6667, 0.1163], ["Ga", 0.3333, 0.1667, 0.1163], ["Ga", 0.5, 0.5, 0.1163], ["Ga", 0.6667, 0.8333, 0.1163], ["Ga", 0.5, 0.0, 0.1163], ["Ga", 0.6667, 0.3333, 0.1163], ["Ga", 0.8333, 0.6667, 0.1163], ["Ga", 0.8333, 0.1667, 0.1163], ["N", 0.1667, 0.6667, 0.1307], ["N", 0.3333, 1.0, 0.1307], ["N", 0.1667, 0.1667, 0.1307], ["N", 0.3333, 0.5, 0.1307], ["N", 0.5, 0.8333, 0.1307], ["N", 0.5, 0.3333, 0.1307], ["N", 0.6667, 0.6667, 0.1307], ["N", 0.8333, 1.0, 0.1307], ["N", 0.6667, 0.1667, 0.1307], ["N", 0.8333, 0.5, 0.1307], ["N", 0.0, 0.8333, 0.1307], ["N", 1.0, 0.3333, 0.1307], ["Ga", 0.1667, 0.6667, 0.1745], ["Ga", 0.3333, 1.0, 0.1745], ["Ga", 0.1667, 0.1667, 0.1745], ["Ga", 0.3333, 0.5, 0.1745], ["Ga", 0.5, 0.8333, 0.1745], ["Ga", 0.5, 0.3333, 0.1745], ["Ga", 0.6667, 0.6667, 0.1745], ["Ga", 0.8333, 1.0, 0.1745], ["Ga", 0.6667, 0.1667, 0.1745], ["Ga", 0.8333, 0.5, 0.1745], ["Ga", 0.0, 0.8333, 0.1745], ["Ga", 1.0, 0.3333, 0.1745], ["N", 0.0, 0.5, 0.1888], ["N", 0.1667, 0.8333, 0.1888], ["N", 0.0, 0.0, 0.1888], ["N", 0.1667, 0.3333, 0.1888], ["N", 0.3333, 0.6667, 0.1888], ["N", 0.3333, 0.1667, 0.1888], ["N", 0.5, 0.5, 0.1888], ["N", 0.6667, 0.8333, 0.1888], ["N", 0.5, 0.0, 0.1888], ["N", 0.6667, 0.3333, 0.1888], ["N", 0.8333, 0.6667, 0.1888], ["N", 0.8333, 0.1667, 0.1888], ["Ga", 0.0, 0.5, 0.2326], ["Ga", 0.1667, 0.8333, 0.2326], ["Ga", 0.0, 0.0, 0.2326], ["Ga", 0.1667, 0.3333, 0.2326], ["Ga", 0.3333, 0.6667, 0.2326], ["Ga", 0.3333, 0.1667, 0.2326], ["Ga", 0.5, 0.5, 0.2326], ["Ga", 0.6667, 0.8333, 0.2326], ["Ga", 0.5, 0.0, 0.2326], ["Ga", 0.6667, 0.3333, 0.2326], ["Ga", 0.8333, 0.6667, 0.2326], ["Ga", 0.8333, 0.1667, 0.2326], ["N", 0.1667, 0.6667, 0.247], ["N", 0.3333, 1.0, 0.247], ["N", 0.1667, 0.1667, 0.247], ["N", 0.3333, 0.5, 0.247], ["N", 0.5, 0.8333, 0.247], ["N", 0.5, 0.3333, 0.247], ["N", 0.6667, 0.6667, 0.247], ["N", 0.8333, 1.0, 0.247], ["N", 0.6667, 0.1667, 0.247], ["N", 0.8333, 0.5, 0.247], ["N", 0.0, 0.8333, 0.247], ["N", 1.0, 0.3333, 0.247], ["H", 0.3333, 1.0, 0.2698], ["H", 0.1667, 0.1667, 0.2698], ["H", 0.3333, 0.5, 0.2698], ["H", 0.5, 0.8333, 0.2698], ["H", 0.6667, 0.6667, 0.2698], ["H", 0.6667, 0.1667, 0.2698], ["H", 0.8333, 0.5, 0.2698], ["H", 0.0, 0.8333, 0.2698], ["H", 1.0, 0.3333, 0.2698], ["Zr", 0.4881, 0.1703, 0.9341], ["Zr", 0.4648, 0.427, 0.8757], ["O", 0.6525, 0.3248, 0.6697], ["O", 0.2734, 0.9181, 0.7299], ["Zr", 0.537, 0.8827, 0.9302], ["O", 0.4651, 0.491, 0.6688], ["O", 0.3508, 0.3799, 0.7179], ["O", 0.5085, 0.9957, 0.8463], ["Zr", 0.9984, 0.3749, 0.9318], ["Zr", 0.5154, 0.8187, 0.6941], ["Zr", 0.9164, 0.0188, 0.8152], ["O", 0.3812, 0.3212, 0.8377], ["Zr", 0.0992, 0.7449, 0.7534], ["Al", 0.3898, 0.9764, 0.8788], ["Zr", 0.6588, 0.8681, 0.7623], ["N", 0.8858, 0.5809, 0.7608], ["N", 0.0642, 0.304, 0.7337], ["O", 0.3058, 0.0419, 0.9055], ["Zr", 0.8264, 0.8247, 0.6966], ["O", 0.8058, 0.0844, 0.8426], ["O", 0.5068, 0.199, 0.7222], ["O", 0.8687, 0.1749, 0.9556], ["N", 0.7355, 0.5529, 0.8834], ["O", 0.1685, 0.3652, 0.9573], ["Zr", 0.8666, 0.6781, 0.8008], ["O", 0.8569, 0.3643, 0.8971], ["N", 0.3581, 0.8196, 0.9023], ["N", 0.5031, 0.6807, 0.7791], ["O", 0.995, 0.5223, 0.6674], ["N", 0.1626, 0.809, 0.9554], ["O", 0.5683, 0.0874, 0.9021], ["O", 0.3341, 0.0146, 0.7902], ["Zr", 0.1844, 0.9846, 0.6966], ["O", 0.7188, 0.2735, 0.8491], ["O", 0.6404, 0.3382, 0.9579], ["N", 0.8006, 0.3289, 0.7239], ["N", 0.8388, 0.1671, 0.6737], ["N", 0.0922, 0.1121, 0.7875], ["N", 0.1759, 0.5464, 0.9124], ["Zr", 0.885, 0.2546, 0.7564], ["O", 0.6488, 0.7766, 0.7221], ["Zr", 0.0038, 0.1731, 0.6959], ["Al", 0.3204, 0.485, 0.6902], ["Zr", 0.0825, 0.5103, 0.8217], ["N", 0.6438, 0.2178, 0.7784], ["N", 0.5368, 0.608, 0.9072], ["O", 0.5136, 0.3275, 0.9072], ["Zr", 0.472, 0.4948, 0.8035], ["N", 0.8836, 0.8343, 0.8405], ["O", 0.3093, 0.652, 0.667], ["Zr", 0.8778, 0.0077, 0.9313], ["Zr", 0.6631, 0.1168, 0.8143], ["N", 0.2453, 0.9404, 0.8483], ["O", 0.1539, 0.0948, 0.7294], ["Zr", 0.4659, 0.0524, 0.7555], ["O", 0.7928, 0.0702, 0.7852], ["O", 0.5511, 0.6002, 0.8461], ["O", 0.9302, 0.5576, 0.8365], ["Zr", 0.6649, 0.1633, 0.6924], ["Zr", 0.333, 0.8513, 0.8184], ["Al", 0.2669, 0.6587, 0.8809], ["Zr", 0.3123, 0.6067, 0.762], ["O", 0.8263, 0.8566, 0.7808], ["N", 0.2664, 0.6671, 0.8418], ["O", 0.1722, 0.8214, 0.6687], ["N", 0.3771, 0.6976, 0.956], ["O", 0.5151, 0.0159, 0.9587], ["N", 0.0048, 0.9931, 0.6735], ["O", 0.8275, 0.6626, 0.6727], ["Zr", 0.7617, 0.1568, 0.8807], ["O", 0.0939, 0.1196, 0.8503], ["O", 0.4831, 0.4803, 0.9604], ["N", 0.6674, 0.53, 0.7962], ["N", 0.2061, 0.691, 0.7839], ["O", 0.5863, 0.9799, 0.7292], ["O", 0.0692, 0.3665, 0.8496], ["Zr", 0.1482, 0.9653, 0.9374], ["O", 0.7099, 0.9483, 0.9006], ["O", 0.8859, 0.005, 0.7294], ["O", 0.9858, 0.8304, 0.7231], ["O", 0.9649, 0.1905, 0.9001], ["Al", 0.1078, 0.2648, 0.8726], ["N", 0.5118, 0.9783, 0.6718], ["Zr", 0.3461, 0.5118, 0.9334], ["O", 0.2557, 0.4391, 0.7866], ["Al", 0.2348, 0.7131, 0.9359], ["O", 0.9779, 0.4873, 0.9611], ["O", 0.2692, 0.361, 0.8928], ["O", 0.322, 0.1367, 0.9603], ["Al", 0.1571, 0.6599, 0.6803], ["O", 0.9593, 0.3723, 0.7903], ["Zr", 0.4936, 0.3456, 0.6963], ["Zr", 0.8674, 0.5179, 0.7067], ["O", 0.6638, 0.4869, 0.7194], ["O", 0.6972, 0.8778, 0.9574], ["Zr", 0.6714, 0.4063, 0.762], ["O", 0.5185, 0.9363, 0.788], ["N", 0.9778, 0.9134, 0.9067], ["O", 0.0203, 0.0171, 0.9621], ["O", 0.8004, 0.6528, 0.9587], ["Al", 0.9989, 0.9612, 0.7548], ["Zr", 0.067, 0.9331, 0.8653], ["Zr", 0.2179, 0.2745, 0.755], ["O", 0.3594, 0.6277, 0.7169], ["Al", 0.8109, 0.4479, 0.8662], ["O", 0.0473, 0.8551, 0.7809], ["Zr", 0.7141, 0.7183, 0.8737], ["Zr", 0.656, 0.5184, 0.933], ["N", 0.399, 0.2968, 0.779], ["Zr", 0.2784, 0.145, 0.8101], ["O", 0.6657, 0.8205, 0.6673], ["O", 0.3298, 0.1576, 0.6717], ["O", 0.1697, 0.346, 0.671], ["O", 0.0882, 0.6279, 0.7165]]}, "definitions": "The barrier for holes is the channel's valence edge less the insulator's, and that for electrons is the insulator's conduction edge less the channel's. By our own rule, the glass's valence edge passes over one filled level for every 20 anions, which in oxides usually puts it 0.2 to 0.7 eV under the highest, and with nitrogen can put it further. Its conduction edge passes over up to as many empty levels that are spread over fewer than ten atoms.", "run_times": ["r²SCAN and HSE06 on the channel's crystal (4 atoms): 11 s on 16 vCPUs (Intel Xeon).", "melt, quench and vibrations of the glass with PET-MAD, 6 runs (106 atoms): 1,608 to 2,401 s each on 4 vCPUs (AMD EPYC).", "r²SCAN relaxation of the glass in the DFT code, 6 runs (106 atoms): 167 to 1,464 s each on 16 vCPUs (Intel Xeon).", "levels of the glass in the DFT code, once with HSE06 and twice with dielectric-dependent PBE0, 6 runs (106 atoms): 333 to 1,215 s each on 16 vCPUs (Intel Xeon).", "melt and quench of the insulator on the channel with PET-MAD, 10 runs (282 atoms): 1,155 to 1,513 s each on 16 vCPUs (AMD EPYC).", "r²SCAN relaxation of the stack in the DFT code, 10 runs (372 atoms): 300 to 682 s each on 16 vCPUs (Intel Xeon)."]}